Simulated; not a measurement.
{"film": "amorphous In–Ga–Zn oxide (In:Ga:Zn = 1:2:1)", "defect": "an oxygen vacancy", "method": "Plane-wave PAW DFT in VASP 6.6.1, with the potentials In_d, Ga_d_GW, Zn, O and H, at 450 eV, in a periodic amorphous cell of about 72 metal atoms, made self-consistent at the one k-point (¼, ¼, ¼). Each run begins with a rough one in PBEsol, which in a charged cell gives a BRMIX warning, as it starts from neutral atoms. Every run is a single point at a structure that r²SCAN relaxed in our DFT code, in a cell that a learned potential had quenched. A defect's structure is a minimum from a search about one site. It needn't be the lowest there, nor its charge the stable one. The cell has one defect for about 100 O, and a uniform background cancels any charge. Its O are matched to the perfect film's by the least movement, which also names any vacant site, and a distance from the defect is from the nearest of that site and its H. r²SCAN and LAK are meta-GGAs, and HSE06 is a screened hybrid. A shift is a core electron's binding energy, as XPS sees it, less its element's mean in the perfect cell. An initial-state shift has no hole, and is that of the depth of r²SCAN's 1s level, for the metals too. A shift with the hole comes from the cost in total energy of taking an electron from one atom's O 1s, In 3d, Ga 2p or Zn 2p shell and out of the cell, while the valence electrons relax, without spin, and the atoms and the other core electrons are held. That cost less the 1s level's depth is set against its mean over eight O, or two atoms of that metal, drawn at random from the perfect cell, and the difference is added to the initial-state shift. A defect's cell is aligned with the perfect one on the levels of the half of the atoms that lie furthest from the defect. The atoms described are any hydroxyl's O, the nearest metal to any H on metal and, where electrons are trapped, the nearby metal or pair of metals whose spheres gain most s electrons in r²SCAN. Beside an H, those must also match the metals that hold the electrons in our DFT code. If that leaves no O or no metal, the most changed one is added, which is that within 4 Å whose 1s level the defect moves most, up or down. In, Ga and Zn count as bonded to O within 2.65, 2.35 and 2.5 Å, and to H within 2.45, 2.2 and 2.25, and H to O within 1.3.", "film's_making": "The film is modelled by 8 cubic, periodic and stoichiometric cells of 171 atoms, with no surface and no hydrogen of their own. A learned potential cooled each from a melt, at 10 K/ps from 1,900 to 700 K, at no pressure. r²SCAN relaxed the cells to zero pressure, though a cube keeps a shear stress of about 1 GPa, and aged them: it put a vacancy (neutral, and +2) or a proton at each O, or a hydride beside each metal atom, relaxed, undid that and relaxed again, and kept any form that was over 0.04 eV lower with no O–O or metal–metal bond. A wider search can still find lower ones. A sputtered or ALD film isn't made so, and its structure may differ.", "known_errors": "An initial-state shift can have the wrong sign beside a defect: in our first 450 or so defects, r²SCAN's hole added 0.4 to 1.0 eV at a hydroxyl, and took 0.3 to 1.0 eV from a metal with trapped electrons, 0.2 ± 0.1 from a hydride's metal and 0.1 ± 0.2 from an O beside a vacancy. Beside a charged defect that was alone, with no free carriers, the shifts would be roughly 0.2 eV higher for each positive charge and lower for each negative one, which can be 100% of them, and that isn't added. The few drawn atoms leave the zero of the shifts with a hole unsure by about 0.04 eV, or 8% of a shift of 0.5 eV. In five defects' cells, a cutoff of 600 eV or four k-points moved r²SCAN's shifts by at most 0.01 eV, or 2% of their mean size. Between gases, such shifts were within about 5% of those of PySCF with all electrons, though each metal had only two or three gases. No larger cell was tried, and no second code has repeated a film.", "lab_check": "Against hydroxyls' measured O 1s shifts in eight crystalline hydroxides and oxyhydroxides, r²SCAN's were 14% (0.16 eV) off on average, mostly too small, which passes our bar of 25%. LAK's and HSE06's were 12% off. In amorphous InGaZnO₄, ZnGa₂O₄ and ZnAl₂O₄, seven separations of O 1s from a metal's line, less the same in that metal's own oxide, were 92% (0.23 eV) off in r²SCAN, which misses that bar, though the sources themselves scatter by 0.1 to 0.3 eV. The shifts of metal–metal bonds in GaSe and InSe had the right sign and were 33% too small, but are too few for a test. No shift at a vacancy or a hydride was checked.", "series": "XPS shifts: oxygen vacancies in amorphous In–Ga–Zn oxide (In:Ga:Zn = 1:2:1)", "cell": {"name": "cell 6, site 161", "atoms_with_no_defect": "In18 Ga36 Zn18 O99", "side_Å": 13.02, "film's_density_g/cm³": 5.66}, "charge": "0", "metals_about_the_vacant_site_in_the_perfect_film": "InGaZn", "atoms_within_4_Å_of_the_defect_or_described_below,_by_their_numbers_in_this_cell,_xyz_in_Å": "the vacant site: 0.00 0.00 0.00; Ga 32: -1.57 0.30 -0.53; Zn 59: -0.48 -0.70 1.50; O 96: -0.84 1.99 -1.61; O 79: -0.12 0.77 2.66; In 15: 2.83 -0.21 -0.38; O 80: 2.15 1.39 -1.50; O 72: 2.01 -1.89 -1.26; Ga 37: 0.65 1.40 -2.66; O 142: 0.78 -2.12 2.19; Ga 18: -0.55 2.40 1.99; O 92: 2.74 -0.13 1.70; O 102: -2.42 -0.05 -2.25; O 74: -3.44 0.27 0.20; O 94: 0.53 -0.28 -3.43; O 85: -2.13 -1.44 2.38; Ga 20: 0.97 -1.97 -2.79; O 143: 0.54 3.43 0.89; O 161: -0.78 -2.45 -2.55; O 78: -2.06 2.83 0.94; Ga 40: 2.58 -1.84 2.36", "about_this_form": ["The film doesn't go back once this defect is undone, so its changes include a lasting rearrangement."], "atoms": [{"line": "O 1s of atom 72", "is": "the most changed O within 4 Å", "neighbours_(and_how_many_O_each_metal_has)": "Ga at 1.85 Å (4 O), Zn at 1.92 Å (4 O), In at 2.06 Å (4 O)", "from_the_defect_Å": 3.03, "in_the_perfect_film": "Ga at 1.83 Å (4 O), Zn at 1.89 Å (4 O), In at 2.08 Å (5 O)", "moved_from_there_Å": 0.06, "initial-state_shift_in_r²SCAN_eV": 0.61, "of_which_the_change_from_the_perfect_film_eV": 0.37, "shift_with_the_hole_eV": {"r²SCAN": 0.62, "LAK": 0.61, "HSE06": 0.67}}, {"line": "Ga 2p of atom 32", "is": "a metal with a share of the trapped electrons", "neighbours": "O at 1.95, 2.01 and 2.14 Å; nearest metal Zn at 2.51 Å", "from_the_defect_Å": 1.68, "in_the_perfect_film": "O at 1.85, 1.92, 1.94, 2.05 and 2.14 Å; nearest metal Zn at 2.89 Å", "moved_from_there_Å": 0.5, "s_electrons_gained_in_r²SCAN": 0.21, "initial-state_shift_in_r²SCAN_eV": 0.42, "of_which_the_change_from_the_perfect_film_eV": 0.15, "shift_with_the_hole_eV": {"r²SCAN": -0.08, "LAK": -0.04, "HSE06": -0.12}}], "other_atoms_within_4_Å": {"columns": "the atom (and its neighbours), its distance from the defect in Å, its initial-state shift in r²SCAN, and the change in that from the perfect film, in eV", "rows": ["Zn 59 (3 O, was 4 O) 1.72 0.30 0.76", "O 96 (InGa2Zn) 2.70 0.51 0.23", "O 79 (GaZn2) 2.77 -0.62 -0.26", "In 15 (4 O, was 5 O) 2.87 0.95 0.30", "O 80 (InGa2) 2.97 0.82 0.25", "Ga 37 (4 O) 3.07 0.10 0.09", "O 142 (Ga2Zn) 3.15 0.18 0.04", "Ga 18 (4 O) 3.16 -0.24 -0.06", "O 92 (InGa2) 3.23 0.70 0.09", "O 102 (InGaZn2) 3.30 0.19 0.06", "O 74 (In2GaZn) 3.46 -0.07 0.04", "O 94 (InGa2) 3.49 0.26 -0.02", "O 85 (Ga2Zn) 3.50 0.05 -0.11", "Ga 20 (4 O) 3.55 0.03 0.10", "O 143 (InGa2) 3.59 -0.04 -0.05", "O 161 (InGa2) 3.62 -0.17 -0.01", "O 78 (In2GaZn, was In2Ga2) 3.62 0.02 -0.18", "Ga 40 (4 O) 3.96 0.39 0.03"]}, "initial-state_shifts_in_r²SCAN_of_the_cell's_98_O": {"mean_change_from_the_perfect_film_of_the_13_within_4_Å_eV": 0.04, "greatest_eV": {"here": 1.04, "at_the_same_sites_in_the_perfect_film": 1.08}, "number_over_+0.8_eV": {"here": 6, "at_the_same_sites_in_the_perfect_film": 3}}, "mean_seconds_for_one_hole_on_16_vCPUs,_with_the_last_two_starting_from_r²SCAN's_orbitals": {"the start in PBEsol": 307, "r²SCAN": 503, "LAK": 524, "HSE06": 2953}, "run_times": ["r²SCAN ground state, with core levels and field gradients, in VASP, 2 runs (170 to 171 atoms): 738 to 1,251 s each on 16 vCPUs (AMD EPYC, Intel Xeon).", "single points with a core hole in r²SCAN, then LAK, then HSE06, in VASP, 2 runs (170 atoms): 3,493 to 5,084 s each on 16 vCPUs (AMD EPYC).", "LAK ground state, with core levels and field gradients, in VASP (170 atoms): 864 s on 16 vCPUs (AMD EPYC).", "HSE06 ground state, with core levels and field gradients, in VASP (170 atoms): 2,766 s on 16 vCPUs (Intel Xeon)."]}